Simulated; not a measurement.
{"formula": "MgHfPdAu", "space_group": "F-43m", "property": "plasma frequency and Fermi velocity", "method": {"name": "r²SCAN", "program": "The DFT code and BoltzTraP2 26.3.1", "known_error": "In our tests on 28 metals, its plasma frequencies missed the measured ones by 13% in the median and were mostly too high, most of all in the magnets Fe and FeSn, at 1.7 and 2.6 times the measured."}, "notes": ["BoltzTraP2 interpolated the bands from 256 irreducible k-points. The sums over the Fermi surface are at 300 K, without spin–orbit coupling. The plasma frequency is Drude's, unscreened. All electrons are taken to have one mean free path λ, which isn't calculated. Correlations that make electrons heavier are left out."], "structure": {"cell": {"a": 6.564}, "sites": [["Mg", "4a", 0, 0, 0], ["Hf", "4b", 0.5, 0.5, 0.5], ["Pd", "4c", 0.25, 0.25, 0.25], ["Au", "4d", 0.75, 0.75, 0.75]], "relaxed_in": "r²SCAN", "starting_structure": "a calculated one from the Alexandria database"}, "values": {"plasma_frequency_eV": 5.99, "rms_fermi_velocity_1e5_m_per_s": 6.96, "resistivity_times_mean_free_path_1e-16_ohm_m2": 9.81}, "ground_state": {"method": "r²SCAN", "program": "dft", "energy_above_hull_meV_per_atom": 23, "magnetic_order": "none"}, "notes_on_the_results": {"notes": ["On their own k-mesh, these sums have 0.50 states per eV and atom at the Fermi level."]}, "run_times": {"this_property": ["r²SCAN single point with band energies, 5 runs (4 atoms, 9×9×9 k-mesh): from 9 s (bands at 104 k-points) to 23 s (bands at 320 k-points) on 4 vCPUs (AMD EPYC), summing to 71 s.", "BoltzTraP2, band interpolation and Boltzmann transport, 3 runs (4 atoms, 3 bands): from 10 s (256 irreducible k-points) to 12 s (45 irreducible k-points) on 4 vCPUs (AMD EPYC), summing to 33 s.", "Together these used 6.9 vCPU-minutes."]}}